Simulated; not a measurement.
{"formula": "La5Tl3", "space_group": "I4/mcm", "property": "surface energy and work function", "of": {"face": "(1 0 1)", "termination": "La, with Tl at 0.41 Å beneath it as cut"}, "method": {"name": "r²SCAN on a slab", "program": "dft", "known_error": "In our r²SCAN tests on four faces of Fe and Ni, work functions were 0.25 to 1.0 eV too low, and Fe's mean surface energy matched measurement; other magnets' are untested."}, "notes": ["The slab was started in the crystal's magnetic order, and no other was tried at the face.", "The surface stress is rough: in our test on one face of a metal, it went from 0.8 to 1.9 N/m with the mesh and the thickness.", "The cut breaks 17.3 La–Tl (3.32 to 3.70 Å), 14.1 La–La (3.22 to 4.13 Å) and 1.1 Tl–Tl (3.22 Å) bonds per nm², for the two new faces together.", "The slab is bare and stoichiometric. A learned potential (PET-OMat) chose its cut and starting positions, from which r²SCAN relaxed it. A reconstruction may have been missed, and no other thickness was tried.", "The values leave out spin–orbit coupling.", "The remaining notes are on the crystal's structure and ground state.", "r²SCAN can give a metal moments that are too large, or that the real one lacks, and can choose the wrong order."], "values": {"surface_energy_J_per_m2": 0.79, "work_function_eV": 3.07, "tensile_surface_stress_averaged_over_directions_N_per_m": 0.3, "outer_atoms_move_out_from_slab_middle_A": {"La": -0.43}}, "structure": {"cell": {"a": 12.863, "c": 6.439}, "sites": [["La", "4b", 0, 0.5, 0.25], ["La", "16k", 0.0879, 0.2179, 0], ["Tl", "4a", 0, 0, 0.25], ["Tl", "8h", 0.1596, 0.6596, 0]], "relaxed_in": "r²SCAN", "starting_structure": "a calculated one from the Materials Project", "slab": {"atoms": 32, "thickness_A": 11.5, "surface_cell": {"a": 9.65, "b": 9.65, "gamma": 83.6}}}, "ground_state": {"method": "r²SCAN", "program": "dft", "energy_above_hull_meV_per_atom": 0, "magnetic_order": "ferromagnetic"}, "run_times": {"this_property": ["The learned potential PET-OMat, first guess at the structure, which DFT may not use (16 atoms): 8 s on 4 vCPUs (AMD EPYC).", "The learned potential PET-OMat, screening and relaxations of candidate slabs, 3 runs (at most 96 atoms): from 86 s (1 face) to 5.8 min (12 faces) on 16 vCPUs (AMD EPYC), summing to 8.6 min.", "r²SCAN relaxation in a fixed cell, 6 runs (32 atoms, spin-polarised, cell with vacuum): from 16 min (18 k-points, 4 steps) to 4.7 h (36 k-points, 5 steps) on 16 vCPUs, summing to 10 h.", "r²SCAN single point, 8 runs (spin-polarised): from 3.4 min (16 atoms, 432 k-points) to 1.8 h (32 atoms, 81 k-points, cell with vacuum) on 16 vCPUs (AMD EPYC), summing to 2.8 h.", "r²SCAN single point (16 atoms, 648 k-points, spin-polarised): 8.8 min on 32 vCPUs (Intel Xeon).", "r²SCAN relaxation in a fixed cell, with its SCF unconverged, 2 runs (64 atoms, 12 k-points, spin-polarised, cell with vacuum): 25 min to 1.9 h each on 32 vCPUs (AMD EPYC).", "r²SCAN relaxation in a fixed cell, out of memory (64 atoms, 12 k-points, spin-polarised, cell with vacuum): 5 s on 32 vCPUs (Intel Xeon).", "Together these used 290 vCPU-hours.", "These runs were for 4 cuts of its faces together."]}}